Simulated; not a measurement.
{"formula": "Y5HfSb6", "space_group": "C2/m", "property": "relaxed structure and formation energy", "method": {"name": "r²SCAN+rVV10", "program": "dft"}, "notes": ["A learned potential took the relaxation's first steps, and DFT finished it. No distortion of lower symmetry was looked for, except any that an order of spins or orbitals brings, so the crystal may be unstable against one.", "The values with spin–orbit coupling rest on a further run, with no atom moved. All the others leave it out.", "The hull is built from a list of measured and predicted phases of these elements, in the same method. Most of those were relaxed by a learned potential and then loosely by DFT, which in a few left the potential's cell as it was.", "In our tests the cohesive energies of 22 transition metals missed by 0.4 eV per atom on average, and a compound carries its elements' errors in proportion.", "The states at the Fermi level are averaged over about 0.1 eV.", "A label such as Y1 counts that element's sites, in the structure's order.", "The formation energy is relative to hcp Y (ferromagnetic in r²SCAN+rVV10, unlike the real metal; the moments lower that metal by about 40 meV per Y atom), hcp Hf and rhombohedral Sb.", "Our list of phases has no other structure of this formula, so none was compared."], "values": {"formation_energy_eV_per_atom": -1.252, "energy_above_hull_meV_per_atom": 27, "cohesive_energy_eV_per_atom": 5.02, "band_gap_eV": 0.0, "states_at_fermi_level_per_eV_per_atom": 0.21, "unenhanced_sommerfeld_coefficient_mJ_per_K2_per_mol_of_atoms": 0.49, "density_g_per_cm3": 6.6, "volume_Å3_per_atom": 28.38, "magnetic_order": "none", "formation_energy_with_spin_orbit_eV_per_atom": -1.255, "band_gap_with_spin_orbit_eV": 0.0, "states_at_fermi_level_with_spin_orbit_per_eV_per_atom": 0.22, "dimensions_of_bonding": 3, "is_polar": false, "nearest_neighbours_Å": {"Hf–Sb": 2.95, "Y–Sb": 3.05}, "neighbours": {"Y1": "6 Sb (4 at 3.05 and 2 at 3.14 Å) [octahedron, angles 86 to 94°]", "Y2": "6 Sb (2 at 3.05, 2 at 3.07 and 2 at 3.11 Å) [octahedron, angles 86 to 93°]", "Y3": "6 Sb (2 at 3.05 and 4 at 3.06 Å) [octahedron, angles 86 to 92°]", "Hf": "6 Sb (4 at 2.95 and 2 at 2.96 Å) [octahedron]", "Sb1": "1 Hf at 2.96 Å and 5 Y (2 at 3.06, 2 at 3.07 and 1 at 3.14 Å)", "Sb2": "1 Hf at 2.95 Å and 5 Y (3 at 3.05, 1 at 3.06 and 1 at 3.11 Å)"}, "lowest_mixture_of_other_formulas": [{"formula": "YSb", "space_group": "Fm-3m", "share_of_atoms": 0.833, "formation_energy_eV_per_atom": -1.405, "structure_is_from": "the Materials Project"}, {"formula": "HfSb", "space_group": "Cmcm", "share_of_atoms": 0.167, "formation_energy_eV_per_atom": -0.651, "structure_is_from": "the Materials Project"}], "energy_above_that_mixture_meV_per_atom": 27}, "structure": {"cell": {"a": 7.469, "b": 12.949, "c": 7.472, "beta": 109.49}, "sites": [["Y", "2a", 0, 0, 0], ["Y", "4g", 0, 0.3285, 0], ["Y", "4h", 0, 0.1651, 0.5], ["Hf", "2d", 0, 0.5, 0.5], ["Sb", "4i", 0.2608, 0, 0.7465], ["Sb", "8j", 0.2414, 0.3386, 0.7419]], "relaxed_in": "r²SCAN+rVV10", "before_relaxation": {"source": "a calculated one from the Alexandria database", "space_group": "C2/m", "cell": {"a": 7.513, "b": 13.008, "c": 7.506, "beta": 109.57}, "sites": [["Y", "2a", 0, 0, 0], ["Y", "4g", 0, 0.328, 0], ["Y", "4h", 0, 0.1648, 0.5], ["Hf", "2d", 0, 0.5, 0.5], ["Sb", "4i", 0.2614, 0, 0.7469], ["Sb", "8j", 0.2412, 0.3386, 0.7417]]}}, "notes_on_the_results": {"notes": ["No lower state came from starting with parallel spins."], "on_the_method": {"known_error": "On compounds with a large volume per atom in our tests, it missed measured formation enthalpies by 0.06 eV per atom and volumes by 1.7% on average. Its competing phases and elements may have used any of our builds. Put on one zero, their energies agreed within 0.13 meV per atom in nine of ten, but about one magnetic run in fifty ended in another state."}}, "run_times": {"relaxation_and_ground_state": ["The learned potential PET-MAD, first guess at the structure, which DFT may not use (12 atoms): 15 s on 4 vCPUs (AMD EPYC).", "r²SCAN+rVV10 single point (12 atoms, 3×3×3 k-mesh, spin-polarised): 15 s on 4 vCPUs (AMD EPYC).", "r²SCAN+rVV10 single point, 4 runs (12 atoms): from 7 s (96 k-points, light settings) to 16 s (288 k-points) on 16 vCPUs (AMD EPYC), summing to 50 s.", "r²SCAN+rVV10 relaxation (12 atoms, 5×5×5 k-mesh, 4 steps): 19 s on 16 vCPUs (AMD EPYC).", "r²SCAN+rVV10 single point with band energies (12 atoms, 135 k-points, bands at 211 k-points): 29 s on 16 vCPUs (AMD EPYC).", "r²SCAN+rVV10 single point with density of states (12 atoms, 4×4×4 k-mesh, 8×8×8 k-mesh for the density of states): 13 s on 16 vCPUs (AMD EPYC).", "r²SCAN+rVV10+SOC single point with density of states (12 atoms, 4×4×4 k-mesh, 8×8×8 k-mesh for the density of states): 49 s on 16 vCPUs (AMD EPYC).", "Together these used 45 vCPU-minutes."]}}